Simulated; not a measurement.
{"formula": "Mn2ZnAl", "space_group": "P4/mmm", "property": "orbital make-up of the electronic states", "method": {"name": "r²SCAN, with Löwdin's projections of the states", "program": "our DFT code", "known_error": "In our tests on 61 crystals, our DFT code and VASP agreed within 0.05 eV on a centre and 1 point on a share nine times in ten, but another choice of orbitals often changes a share by 10 to 60% of itself, and typically moves a centre by 0.1 eV, or by 0.3 for an early metal's d and 0.7 for a metal's p."}, "notes": ["Our DFT code projects the states on free atoms' orbitals, made orthogonal by Löwdin's method, and our own script averages over energy, so counts and shares are approximate.", "A shell's centre is the mean energy of the middle 80% of its filled states, over all its element's atoms, and its marks are the means around their 10% and 90% points. Its count includes its share of the bonds, so a formally empty shell has one too.", "In our tests against measurement (in arXiv:1505.05245 and arXiv:2007.11150), r²SCAN put the d states of Zn and Cd 1.6 to 3.2 eV too high.", "Energies are from the Fermi level, and states are counted down to −12 eV, or −17 for Zn 3d and Al 3p. A shell may have gaps between its marks, so its centre is a mean and needn't be a level. Weight in a distant band can pull a mark far out, and the centre too.", "Densities of states are of both spins, and are converged to about 5%, except beside narrow peaks and in dips. Those at the Fermi level are averaged over about 0.1 eV, so beside a steep edge they take in its tail.", "The rest of the states lies in shells that aren't named, such as most elements' outer s, or in no orbital, as between the atoms. Most metals' empty p shells aren't projected on, so their neighbours' counts and shares take in part of that weight.", "The remaining notes are on the crystal's structure and ground state.", "r²SCAN can give a metal moments that are too large, or that the real one lacks, and can choose the wrong order.", "r²SCAN's large moments on Mn made several metals' volumes over 5% too large in our tests."], "caution": "The crystal's structure or ground state is in some doubt; see the notes after the results.", "structure": {"cell": {"a": 3.949, "c": 3.62}, "sites": [["Mn", "2e", 0, 0.5, 0.5], ["Zn", "1a", 0, 0, 0], ["Al", "1c", 0.5, 0.5, 0]], "relaxed_in": "r²SCAN", "starting_structure": "a calculated one from the Alexandria database"}, "values": {"filled_shells": {"Mn 3d": {"electrons_per_atom": 5.8, "centre_eV": -2.83, "lower_mark_eV": -4.4, "upper_mark_eV": -0.9}, "Zn 3d": {"electrons_per_atom": 9.9, "centre_eV": -7.64, "lower_mark_eV": -7.9, "upper_mark_eV": -7.2}, "Al 3p": {"electrons_per_atom": 3.0, "centre_eV": -3.52, "lower_mark_eV": -7.3, "upper_mark_eV": -0.8}}, "states_at_the_fermi_level_per_eV_per_atom": 0.52, "mean_states_per_eV_per_atom_in_ranges_from_the_fermi_level": {"−1.5 to 0 eV": 0.58, "−0.3 to 0 eV": 0.38, "0 to 0.3 eV": 0.48, "0 to 1.5 eV": 0.68}, "shares_at_the_fermi_level_percent": {"Mn 3d": 69, "Al 3p": 12, "Zn 3d": 1, "the rest": 18}, "states_at_the_fermi_level_per_eV_per_atom_of_its_element": {"Mn 3d": 0.72, "Zn 3d": 0.015, "Al 3p": 0.25}}, "ground_state": {"method": "r²SCAN", "program": "our DFT code", "energy_above_hull_meV_per_atom": 23, "magnetic_order": "antiferromagnetic"}, "repeats": [{"of": "the analysis of the shells", "report": ["Our own script projected VASP's r²SCAN states of our DFT code's structure on free atoms' orbitals, made orthogonal by Löwdin's method, so counts and shares are approximate.", "Filled states per atom, of the shells that this analysis covers, with their centre, and in brackets their mean energies around the 10% and the 90% mark: Mn 3d, 5.7 electrons at −2.84 eV (−4.45 to −0.95); Zn 3d, 9.9 electrons at −7.65 eV (−7.94 to −7.24); Al 3p, 3.0 electrons at −3.52 eV (−7.31 to −0.82).", "Energies are from the Fermi level, and states are counted down to −12 eV, or −17 for Zn 3d and Al 3p. A shell may have gaps between its marks, and a little weight in a distant band can pull either one far out."]}, {"of": "the analysis of the Fermi level", "report": ["Our own script projected VASP's r²SCAN states of our DFT code's structure on free atoms' orbitals, made orthogonal by Löwdin's method, so counts and shares are approximate.", "States at the Fermi level, per eV and per atom of each element: Mn 3d 0.716, Zn 3d 0.014 and Al 3p 0.251. So the states there are 69% Mn 3d, 1% Zn 3d, 12% Al 3p and 18% in other orbitals.", "All the states, of both spins, per eV and atom: 0.516 at the Fermi level. Below it they average 0.367 over 0.3 eV and 0.571 over 1.5 eV, and above it 0.486 and 0.681.", "Within 1.5 eV of the Fermi level, and averaged over about 0.1 eV, that density is highest (1.74) at +1.05 eV, and stays above half of that from +0.93 to +1.28 eV. It is lowest (0.24) at +0.50 eV."]}], "notes_on_the_results": {"notes": ["Within 1.5 eV of the Fermi level the density of states, per eV and atom and averaged over about 0.1 eV, is highest (1.74) at +1.05 eV. It stays above half of that from +0.93 to +1.28 eV. Within 1.5 eV of the Fermi level it is lowest (0.24) at +0.50 eV.", "The remaining notes are on the crystal's structure and ground state.", "Against the structure on which the magnetic orders were first compared, the lowest one's relaxation strains the crystal by up to 2.6%."]}, "run_times": {"this_property": ["Our DFT code, r²SCAN single point with density of states (16 atoms, 7×7×7 k-mesh, 12×12×12 k-mesh for the density of states, spin-polarised): 40 s on 16 vCPUs (Intel Xeon)."]}}